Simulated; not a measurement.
{"formula": "GdAlO3", "space_group": "Pnma", "property": "the electronic and static permittivities, Born charges and optical vibrations at Γ", "method": {"name": "the dielectric response, starting from the crystal as relaxed in r²SCAN0", "program": "our DFT code", "run_in": "r²SCAN, with HSE06's ε∞", "as_run": ["A magnet's response isn't set up here in r²SCAN0, so the crystal was relaxed again in r²SCAN. Its cell is then 1.6% larger, and its gap on the k-mesh is 4.83 eV."], "in_general": "Perturbation theory gives the electronic permittivity and, except in most magnets, the Born charges. Where it can't take the ground state's functional, another stands in. Harmonic vibrations give the ions' part. Against measurements, r²SCAN's electronic permittivity was typically 5% off (HSE06's 2%), at worst 31% high or 66% low, and the top frequency 3%. Across 120 crystals, r²SCAN's static permittivity was typically 4% off below 20, and 21% above. Our DFT code gives the electrons' response and force constants. A repeat uses VASP. Our own scripts take slopes where runs give only forces or Berry phases, impose symmetry and sum rules, find the modes, and apply Gonze and Lee's formulas.", "caveats": ["Our DFT code calculated the vibrations at Γ and the Born charges in r²SCAN, from the forces and the Berry phases with atoms moved, for the relaxed crystal, in its magnetic order. Perturbation theory here doesn't take that functional with spin, so the electronic permittivity is HSE06's, on the same structure. In our tests HSE06's electronic permittivity was 5% below the measured one in MnO, and 7 to 25% below PBEsol+U's in four oxides."]}, "notes": ["A magnet's response isn't set up here in r²SCAN0, so the crystal was relaxed again in r²SCAN. Its cell is then 1.6% larger, and its gap on the k-mesh is 4.83 eV.", "Our DFT code calculated the vibrations at Γ and the Born charges in r²SCAN, from the forces and the Berry phases with atoms moved, for the relaxed crystal, in its magnetic order. Perturbation theory here doesn't take that functional with spin, so the electronic permittivity is HSE06's, on the same structure. In our tests HSE06's electronic permittivity was 5% below the measured one in MnO, and 7 to 25% below PBEsol+U's in four oxides."], "values": {"electronic_permittivity": "3.92 (in HSE06, on the structure from r²SCAN)", "static_permittivity": 19.1, "refractive_index": "1.98 (in HSE06, on the structure from r²SCAN)", "birefringence": "0.028 (in HSE06, on the structure from r²SCAN)", "lowest_optical_vibration_at_Γ_in_cm⁻¹": "96 (in r²SCAN)", "highest_vibration_at_Γ_without_the_longitudinal_shift_in_cm⁻¹": "746 (in r²SCAN)", "highest_vibration_at_Γ_with_the_longitudinal_shift_in_cm⁻¹": 753}, "structure": {"cell": {"a": 5.276, "b": 7.403, "c": 5.225}, "sites": [["Gd", "4c", 0.0381, 0.25, 0.4916], ["Al", "4a", 0, 0, 0], ["O", "4c", 0.4859, 0.25, 0.572], ["O", "8d", 0.2159, 0.5383, 0.7163]], "relaxed_in": "r²SCAN0", "starting_structure": "a measured one from the Crystallography Open Database"}, "notes_on_the_results": {"notes": ["Electronic permittivity ε∞, with the ions held: 3.92 along a, 3.87 along b and 3.98 along c, with a mean of 3.92. Well below the gap and above the vibrations, the mean gives a refractive index of 1.980, and the birefringence is 0.028.", "Born charges in e, as means over directions: Gd +4.08, Al +2.98, O1 −2.36 (principal values −2.62, −2.34 and −2.11), O2 −2.35.", "Static permittivity, with the ions free and the cell held: 19.7 along a, 18.3 along b and 19.4 along c, with a mean of 19.1. Of the 15.2 that the ions add to the mean, 3.33 comes from the vibration at 205 cm⁻¹ (kinetic energy 51% O, 31% Gd and 18% Al), 3.31 from that at 201 cm⁻¹ (49% O, 34% Gd and 17% Al) and 3.22 from that at 200 cm⁻¹ (53% O, 30% Gd and 16% Al). The lowest vibration that adds 0.1 or more is at 129 cm⁻¹ (90% Gd), and adds 0.30. The polar vibrations' mean frequency, weighted by what each adds and taken over inverse squares, is 230 cm⁻¹.", "Optical vibrations at Γ, without the longitudinal shift, run from 96 to 746 cm⁻¹, and number 57. The lowest one's kinetic energy is 96% Gd, and the highest one's 100% O. With the field that a long polar wave brings, the highest frequency in any direction is 753 cm⁻¹, and that vibration's kinetic energy is 65% O and 33% Al.", "For comparison, the crystal was relaxed again and calculated wholly in PBEsol. Its volume there is 0.6% smaller. That gives a mean electronic permittivity of 4.57 and a static one of 19.9, with the lowest vibration at 95 cm⁻¹."]}, "run_times": {"this_calculation": ["Our DFT code, r²SCAN single point (20 atoms, 54 k-points, spin-polarised): 31 s on 4 vCPUs (AMD EPYC).", "Our DFT code, r²SCAN single point (20 atoms, 200 k-points, spin-polarised): 21 s on 16 vCPUs (AMD EPYC).", "Our DFT code, r²SCAN relaxation (20 atoms, 54 k-points, spin-polarised, 9 steps): 3.3 min on 16 vCPUs (AMD EPYC).", "Our DFT code, r²SCAN single point with band energies, 3 runs (20 atoms, 200 k-points, spin-polarised): from 32 s (bands at 22 k-points) to 39 s (bands at 81 k-points) on 16 vCPUs (AMD EPYC), summing to 1.8 min.", "Our DFT code, r²SCAN finite-difference Γ-point phonons with their ground state (20 atoms, 54 k-points, spin-polarised): 4.1 min on 16 vCPUs (AMD EPYC).", "Our DFT code, r²SCAN single point with Berry-phase polarisation (20 atoms, 75 k-points, spin-polarised): 64 s on 4 vCPUs (AMD EPYC).", "Our DFT code, r²SCAN single point with Berry-phase polarisation, 17 runs (20 atoms, 75 k-points, spin-polarised): 31 to 94 s each on 16 vCPUs, summing to 16 min.", "Our DFT code, HSE06 single point (20 atoms, 18 k-points, spin-polarised): 54 s on 16 vCPUs (AMD EPYC).", "Our DFT code, HSE06 DFPT permittivity and Born charges with their ground state (20 atoms, 18 k-points, spin-polarised): 5.1 min on 16 vCPUs (AMD EPYC).", "Our DFT code, PBEsol single point, 2 runs (20 atoms, spin-polarised): 19 s (54 k-points) and 41 s (200 k-points) on 4 vCPUs (AMD EPYC).", "Our DFT code, PBEsol relaxation (20 atoms, 54 k-points, spin-polarised, 7 steps): 30 s on 16 vCPUs (AMD EPYC).", "Our DFT code, PBEsol single point with band energies, 3 runs (20 atoms, 200 k-points, spin-polarised): from 19 s (bands at 8 k-points) to 86 s (bands at 81 k-points) on 16 vCPUs, summing to 2.3 min.", "Our DFT code, PBEsol DFPT Γ-point phonons, permittivity and Born charges with their ground state (20 atoms, 54 k-points, 96-point k-mesh for the field's response in a reduced basis, spin-polarised): 10 min on 16 vCPUs (AMD EPYC).", "Together these used 12 vCPU-hours."]}}